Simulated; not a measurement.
{"formula": "Ca3GaN3", "space_group": "P6_3/m", "property": "Bader charges", "method": {"name": "r²SCAN, with Bader's analysis of the density", "program": "our DFT code", "known_error": "In our tests on over 100 crystals, our DFT code's and VASP's mean charges of an element differed by 0.01 e in the median, and by about 0.3 e at most, in perchlorates, where our DFT code's match a calculation with all the electrons."}, "notes": ["A Bader charge is not an oxidation state: in a salt it's usually smaller, and in an alloy it also counts how the atoms share the space.", "Our own script averages the atoms' charges, and gives any maximum of the density on a bond between two like atoms of a non-metal or metalloid to those atoms.", "The remaining notes are on the crystal's structure and ground state.", "The gap in r²SCAN is typically 20 to 30% too narrow, by our tests."], "caution": "The crystal's structure or ground state is in some doubt; see the notes after the results.", "values": {"mean_charges_e": {"Ca": 1.45, "Ga": 1.12, "N": -1.82}, "mean_basin_volumes_Å3": {"Ca": 13.3, "Ga": 14.0, "N": 19.4}}, "structure": {"cell": {"a": 7.157, "c": 5.05}, "sites": [["Ca", "6h", 0.3515, 0.069, 0.25], ["Ga", "2c", "1/3", "2/3", 0.25], ["N", "6h", 0.0832, 0.6934, 0.25]], "relaxed_in": "r²SCAN", "starting_structure": "a calculated one from the Materials Project"}, "ground_state": {"method": "r²SCAN", "program": "our DFT code", "energy_above_hull_meV_per_atom": 0, "magnetic_order": "none"}, "notes_on_the_results": {"notes": ["The remaining notes are on the crystal's structure and ground state.", "Learned potentials relaxed some other structures of this formula and put them higher, and DFT didn't calculate them, so one may still be lower."]}, "run_times": {"this_property": ["Our DFT code, r²SCAN single point with Bader charges (14 atoms, 216 k-points): 14 s on 4 vCPUs (AMD EPYC)."]}}